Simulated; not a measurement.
{"formula": "CaGa2S4", "space_group": "Fddd", "property": "point defect", "of": {"defect": "Ga on Ca's site", "site": ["Ca", "8a", 0.125, 0.125, 0.125]}, "method": {"name": "DD-RSH-CAM supercell at one k-point, with the atoms held where r²SCAN left them after a search in PBEsol, and corrected for its size", "program": "VASP 6.6.1, with our DFT code for the band gap and the permittivities, and pydefect 0.10.1 for the correction"}, "notes": ["Only the nearest neighbours are listed, so longer bonds may be left out.", "The remaining notes are on the crystal's structure and ground state.", "The gap in r²SCAN is typically 20 to 30% too narrow, by our tests."], "caution": "Some of these results are doubtful; see the notes after them.", "structure": {"origin_choice": 2, "cell": {"a": 12.15, "b": 20.129, "c": 20.23}, "sites": [["Ca", "8a", 0.125, 0.125, 0.125], ["Ca", "8b", 0.125, 0.125, 0.625], ["Ca", "16g", 0.125, 0.125, 0.3728], ["Ga", "32h", 0.0861, 0.3043, 0.2498], ["Ga", "32h", 0.1243, 0.2617, 0.7507], ["S", "32h", 0.0008, 0.3439, 0.4986], ["S", "32h", 0.0015, 0.2502, 0.6653], ["S", "32h", 0.0014, 0.0002, 0.9147], ["S", "32h", 0.0158, 0.0814, 0.7512]], "relaxed_in": "r²SCAN", "starting_structure": "a calculated one from the Materials Project"}, "values": {"host_band_gap_eV": 4.7, "stable_charges": [1, 0, -1], "transition_levels": [{"charges": "+1/0", "above_valence_band_eV": 1.87, "below_conduction_band_eV": 2.82}, {"charges": "0/-1", "above_valence_band_eV": 1.92, "below_conduction_band_eV": 2.77}]}, "ground_state": {"method": "r²SCAN", "program": "our DFT code", "energy_above_hull_meV_per_atom": 0, "magnetic_order": "none"}, "notes_on_the_results": {"notes": ["Charges from +1 to −1 were calculated, in a supercell of 56 atoms whose images lie 11.8 Å apart. There, at one mean-value k-point, away from Γ, VASP relaxed 14 defect structures with PBEsol, and then, with r²SCAN, the best at each charge that the defect held. A relaxation stops, often at its first step in the second functional, once it is predicted to gain under 4 meV more in the first or 8 meV in the second, and that gain is counted. One that runs out of steps may have up to 50 meV left. The size correction (after Kumagai and Oba) uses a static permittivity of 8.9 to 11.3 by axis. Of three sites it is on the one that is lowest at a charge of +1, by 0.30 and 0.32 eV in PBEsol. Its other charges were started only there, and on another site its levels may differ.", "VASP then ran DD-RSH-CAM on three of the defect's structures and on the perfect cell, with the atoms held. Those are the states that were stable in r²SCAN or might become so, and the hybrid hasn't tested any other charge. The valence-band top is the perfect cell's highest level, moved by r²SCAN's step from its k-point to the true top, and the gap of 4.7 eV is DD-RSH-CAM's by our DFT code. DD-RSH-CAM's share of exact exchange falls from 100% at short range to 19% at long range, which is the inverse of the crystal's electronic permittivity, and is half way between at 0.4 Å.", "As the Fermi level rises through the gap, the defect's charge goes from +1 to 0, then −1. (+1/0) lies 1.87 eV above the valence-band top and 2.82 eV below the conduction-band bottom. (0/−1) lies 1.92 eV above the valence-band top and 2.77 eV below the conduction-band bottom.", "Counting from the valence-band top, the study from r²SCAN's energies, in HSE06's gap of 4.0 eV, has (+1/0) at 1.37 eV; (0/−1) at 1.56 eV. That puts (+1/0) 2.58 eV and (0/−1) 2.39 eV below HSE06's conduction-band bottom.", "At a charge of +1, it has 4 S at 2.29 to 2.51 Å, where Ca had 8 S at 3.00 to 3.06 Å (of which 4 S are now 3.47 to 4.18 Å away), and lies 1.2 Å off the site. At a charge of 0, with one unpaired electron and 57% of the atoms' spin on one Ga, it has 4 S at 2.46 to 2.83 Å, where Ca had 8 S at 3.00 to 3.06 Å (of which 4 S are now 3.28 to 3.84 Å away), and lies 0.8 Å off the site. At a charge of −1, it has 8 S at 3.07 to 3.12 Å, where Ca had 8 S at 3.00 to 3.06 Å.", "The charge 0 is stable by only 0.02 eV, which is within this method's error, so it may not be stable at all."], "on_the_method": {"known_error": "This sort of defect wasn't checked systematically, but donors' levels deeper than 0.1 eV were 0.4 eV from measured ones on average, and anion vacancies' 0.2 eV."}}, "run_times": {"this_property": ["Our DFT code, r²SCAN DFPT permittivity and Born charges with their ground state (56 atoms, 2×2×2 k-mesh, further k-points of its own for the field's response): 92 s on 16 vCPUs (AMD EPYC).", "Our DFT code, RPA@r²SCAN dielectric matrix at one q-point with its ground state (56 atoms, 1 k-point, 5,160 empty bands, 100 eV screening cutoff): 10 min on 16 vCPUs (AMD EPYC).", "Our DFT code, DD-RSH-CAM single point (56 atoms, 4 k-points): 2.8 min on 32 vCPUs (AMD EPYC).", "Our DFT code, DD-RSH-CAM's screened stand-in single point with band energies (56 atoms, 4 k-points, bands at 4 k-points): 8.0 min on 32 vCPUs (AMD EPYC).", "Our DFT code, r²SCAN single point (56 atoms, 2×2×2 k-mesh): 32 s on 4 vCPUs (AMD EPYC).", "Our DFT code, HSE06 single point with band energies (56 atoms, 4 k-points, bands at 4 k-points): 9.2 min on 32 vCPUs (AMD EPYC).", "Our DFT code, r²SCAN single point with band energies (56 atoms, 3×3×3 k-mesh, bands at 4 k-points): 23 s on 16 vCPUs (AMD EPYC).", "Our DFT code, r²SCAN DFPT Γ-point phonons, permittivity and Born charges with their ground state (56 atoms, 2×2×2 k-mesh, further k-points of its own for the field's response): 4.0 min on 16 vCPUs (AMD EPYC).", "pydefect, finite-size charge corrections, 15 runs: 2 to 3 s each on 4 vCPUs, summing to 33 s.", "Its runs, timed or not, include those on the perfect crystal, and the semilocal search for the defect's structures."]}}